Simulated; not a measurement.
{"formula": "CaGeO3", "space_group": "Pnma", "property": "relaxed structure and ground state", "method": {"name": "BLYP", "program": "dft", "in_general": "The crystal is relaxed with density functional theory in a plane-wave PAW code, using BLYP, a GGA functional, with spin. DFT starts from a learned potential's guess (PET-MAD or PET-OMat) where that lies near the starting structure, and from the starting structure too where the guess goes far. A few collinear magnetic orders are tried wherever a moment survives, and the relaxation keeps the starting symmetry unless such an order lowers it. All this is at 0 K, for perfectly ordered crystals, without zero-point energy, spin–orbit coupling, a Hubbard U or long-range dispersion forces."}, "values": {"volume_Å3_per_atom": 11.13, "density_g_per_cm3": 4.8, "formation_energy_eV_per_atom": -2.212, "band_gap_eV": 1.83, "least_direct_gap_eV": 1.93, "magnetic_order": "none"}, "structure": {"cell": {"a": 5.436, "b": 7.616, "c": 5.375}, "sites": [["Ca", "4c", 0.0432, 0.25, 0.4908], ["Ge", "4a", 0, 0, 0], ["O", "4c", 0.4803, 0.25, 0.5781], ["O", "8d", 0.2109, 0.5407, 0.7083]], "relaxed_in": "BLYP", "starting_structure": "a calculated one from the Materials Project", "before_relaxation": {"space_group": "Pnma", "cell": {"a": 5.374, "b": 7.553, "c": 5.332}, "sites": [["Ca", "4c", 0.0399, 0.25, 0.4917], ["Ge", "4a", 0, 0, 0], ["O", "4c", 0.484, 0.25, 0.5737], ["O", "8d", 0.2121, 0.5384, 0.7104]]}}, "notes_on_the_results": {"notes": ["Relaxed CaGeO₃: space group Pnma, 20 atoms in the primitive cell, 11.13 Å³ per atom, 4.80 g/cm³", "Neighbours: Ca has 8 O at 2.34 to 2.66 Å [2 more O at 3.08 to 3.10 Å]. Ge has 6 O (4 at 1.95 and 2 at 1.97 Å) [GeO₆ octahedron]. O1 has 2 Ge at 1.95 Å (154° apart) and 2 Ca at 2.34 and 2.42 Å. O2 has 2 Ge at 1.95 and 1.97 Å (154° apart) and 3 Ca (1 at 2.37, 1 at 2.58 and 1 at 2.66 Å). The shortest Ca–Ge distance is 3.13 Å, Ca–Ca 3.75 Å and Ge–Ge 3.81 Å.", "Formation energy: −2.212 eV per atom, from fcc Ca (space group Fm-3m), Ge (space group Fd-3m) and O₂ molecules.", "Magnetism: no moments survive from a start with parallel spins.", "Band gap (BLYP): 1.83 eV, indirect, from the zone-boundary point k = (0.5, 0, 0.5) to Γ. The least direct gap is 1.93 eV, at Γ. Here k is in the reciprocal axes of the conventional cell."]}, "run_times": {"this_calculation": ["BLYP single point, 2 runs (20 atoms): 10 s (54 k-points, spin-polarised) and 11 s (200 k-points) on 4 vCPUs (AMD EPYC).", "BLYP relaxation (20 atoms, 54 k-points, 6 steps): 9 s on 4 vCPUs (AMD EPYC).", "BLYP single point with band energies, 2 runs (20 atoms, 36 k-points): 6 s (bands at 15 k-points) and 13 s (bands at 73 k-points) on 4 vCPUs (AMD EPYC).", "Together these used 3.3 vCPU-minutes."]}}